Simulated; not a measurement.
{"formula": "La2ScMg5", "space_group": "I4/mmm", "property": "relaxed structure and formation energy", "method": {"name": "r²SCAN", "program": "dft", "known_error": "On alloys and other crystals with few anions or none in our tests, it missed measured formation enthalpies by 0.05 eV per atom and volumes by 1.5% on average. Its competing phases and elements may have used any of our builds. Put on one zero, their energies agreed within 0.13 meV per atom in nine of ten, but about one magnetic run in fifty ended in another state."}, "notes": ["A learned potential took the relaxation's first steps, and DFT finished it. No distortion of lower symmetry was looked for, except any that an order of spins or orbitals brings, so the crystal may be unstable against one.", "The hull is built from a list of measured and predicted phases of these elements, in the same method. Most of those were relaxed by a learned potential and then loosely by DFT, which in a few left the potential's cell as it was.", "In our tests the cohesive energies of 22 transition metals missed by 0.4 eV per atom on average, and a compound carries its elements' errors in proportion.", "The states at the Fermi level are averaged over about 0.1 eV.", "A label such as Mg1 counts that element's sites, in the structure's order.", "The formation energy is relative to double hcp La, hcp Sc (ferromagnetic in r²SCAN, unlike the real metal; the moments lower that metal by about 40 meV per Sc atom) and hcp Mg.", "Our list of phases has no other structure of this formula, so none was compared."], "caution": "Some of these results are doubtful; see the notes after them.", "structure": {"cell": {"a": 5.083, "c": 16.622}, "sites": [["La", "4e", 0, 0, 0.2586], ["Sc", "2a", 0, 0, 0], ["Mg", "2b", 0, 0, 0.5], ["Mg", "8g", 0, 0.5, 0.1068]], "relaxed_in": "r²SCAN", "before_relaxation": {"source": "a calculated one from the Alexandria database", "space_group": "I4/mmm", "cell": {"a": 5.117, "c": 16.381}, "sites": [["La", "4e", 0, 0, 0.2579], ["Sc", "2a", 0, 0, 0], ["Mg", "2b", 0, 0, 0.5], ["Mg", "8g", 0, 0.5, 0.1074]]}}, "values": {"formation_energy_eV_per_atom": -0.063, "energy_above_hull_meV_per_atom": 69, "cohesive_energy_eV_per_atom": 2.62, "band_gap_eV": 0.0, "states_at_fermi_level_per_eV_per_atom": 0.85, "unenhanced_sommerfeld_coefficient_mJ_per_K2_per_mol_of_atoms": 2.0, "density_g_per_cm3": 3.44, "volume_Å3_per_atom": 26.84, "magnetic_order": "ferromagnetic", "kind_of_order_is_decided_in_this_method": false, "net_moment_μB_per_formula_unit": 0.74, "dimensions_of_bonding": 3, "is_polar": false, "nearest_neighbours_Å": {"Mg–Mg": 3.1, "Sc–Mg": 3.1, "La–Mg": 3.39}, "neighbours": {"La": "8 Mg (4 at 3.39 and 4 at 3.58 Å) and 4 La at 3.61 Å", "Sc": "12 Mg (8 at 3.10 and 4 at 3.59 Å) [distorted cuboctahedron]", "Mg1": "8 Mg at 3.10 Å and 4 Sc at 3.59 Å", "Mg2": "2 Sc at 3.10 Å, 7 Mg (2 at 3.10, 1 at 3.55 and 4 at 3.59 Å) and 4 La (2 at 3.39 and 2 at 3.58 Å)"}, "lowest_mixture_of_other_formulas": [{"formula": "LaMg3", "space_group": "Fm-3m", "share_of_atoms": 0.5, "formation_energy_eV_per_atom": -0.152, "structure_is_from": "the Materials Project"}, {"formula": "LaMg2", "space_group": "Fd-3m", "share_of_atoms": 0.375, "formation_energy_eV_per_atom": -0.15, "structure_is_from": "the Materials Project"}, {"formula": "Sc", "share_of_atoms": 0.125}], "energy_above_that_mixture_meV_per_atom": 69}, "notes_on_the_results": {"notes": ["The magnetic order is undecided, since a rougher run with opposed spins, which are slight within the atomic spheres, ended near or below parallel spins and wasn't followed up. DFT often gives a metal weak moments that the real one lacks, so this one's may not be real."]}, "run_times": {"relaxation_and_ground_state": ["The learned potential PET-MAD, first guess at the structure, which DFT may not use (8 atoms): 17 s on 4 vCPUs (Intel Xeon).", "r²SCAN single point, 11 runs: from 4 s (8 atoms, 147 k-points, light settings) to 61 s (16 atoms, 100 k-points, spin-polarised, light settings) on 4 vCPUs (AMD EPYC), summing to 2.9 min.", "r²SCAN single point, 2 runs (16 atoms, spin-polarised, light settings): 17 s (144 k-points) and 46 s (128 k-points) on 16 vCPUs (AMD EPYC).", "r²SCAN relaxation (8 atoms, 200 k-points, spin-polarised, 5 steps): 15 s on 16 vCPUs (AMD EPYC).", "r²SCAN single point with band energies (8 atoms, 392 k-points, bands at 111 k-points, spin-polarised): 27 s on 16 vCPUs (Intel Xeon).", "Together these used 41 vCPU-minutes."]}}